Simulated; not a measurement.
{"material": "amorphous SiO₂/largely crystalline HfO₂ with an oxide layer of Pr, at 10.9×10¹⁴ cations/cm²", "family": "thinner and thicker dipole layers between amorphous silica and largely crystalline hafnia", "design": {"dopant": "Pr", "codopant": null, "share": 50, "cations": 12}, "added_cations_1e14_per_cm2": {"Pr": 10.88}, "method": "Learned potentials made this structure. NEP89 quenched the two films, and PET-MAD relaxed them, and then, with every mass set to 25 u, melted the middle of the stack at 5000 K, held it at 3200 K for 4.5 ps, cooled it to 1400 K in 9 ps and then to 100 K, and relaxed it. r²SCAN in our DFT code at 500 eV (PAW, Γ point, dipole correction) then relaxed it for up to 12 steps, towards 0.12 eV/Å. Atoms tagged 0 stayed where the potentials put them, and those tagged 2 moved as one body. The undoped stacks' and crystalline oxides' values were calculated beforehand in our DFT code, with the same PAW files. A threshold shift is the vacuum step of a blank, which is the same stack with a layer of HfO₂, less this stack's. The learned potential is poor for open 4f shells, so it melted La in place of Pr, and only the DFT relaxation tells the two apart. There Pr is trivalent, with its 4f electrons held in the core, so their levels are left out of the gap. The blank's layer has as many cations as this one. What HSE06 adds to the blank is taken from a blank with eight. No cell was tested for whether bonds still join the silica to the hafnia.", "check_against_measurements": "At this dose the method failed its check. With La, Al and Y, mean shifts from the blank were 0.37 V off, where predicting no shift gives 0.29, though the three came out in the measured order. From the stack with no layer, which wasn't the check's zero, they were 0.20 V off. The measured values were interpolated or scaled from other doses, and the other elements and quantities are unchecked at this one. No measured shift was compared for Pr.", "limits": "There is no silicon channel, gate metal or fixed charge, and the layer was put at the interface by hand. The potentials have no explicit long-range electrostatics. PET-MAD's energies favour large dipoles more than r²SCAN's do, so it probably exaggerates differences between layers. The slab's free faces can set its gap. The melt's height is fixed by an assumed volume for each oxide, which the added thickness mostly repeats.", "note": "This is one small glass. Its step scatters from glass to glass by 0.6 to 1.2 V, depending on the layer, so only the mean of many is a prediction. A state's shares are as our DFT code divides it among the atoms, and another division would give other shares.", "caution": "Some of these results are doubtful; see the notes after them.", "zero_of_the_shifts": "The blank only adds HfO₂ to HfO₂, which should shift nothing, yet its vacuum step lies 0.41 ± 0.05 V from that of the stack with no layer, for an unknown cause. So the zero of these shifts is unsure by about that much, and those from the blank were mostly more negative than the measured ones.", "threshold_shift_of_all_cells_V": {"mean": -0.858, "standard_error": 0.08, "cells": 127, "mean_from_the_stack_with_no_layer": -0.445}, "r2SCAN": {"vacuum_step_hafnia_less_silica_eV": -1.08, "slab_gap_eV": 3.975, "highest_filled_state_shares": {"O": 0.95, "Si": 0.01, "Hf": 0.01, "Pr": 0.03}, "lowest_empty_state_shares": {"O": 0.4, "Si": 0.0, "Hf": 0.6, "Pr": 0.0}, "threshold_shift_V": -0.896, "largest_force_left_eV_per_angstrom": 0.064, "dopants": {"Pr": {"effective_coordination_number": 5.58, "oxygen_bond_angstrom": 2.421, "share_of_its_oxygens_on_Si": 0.5, "share_of_its_oxygens_on_Hf": 0.39}}, "Si_O_Si_bridges": 40, "oxygens_on_one_Si": 16, "O_O_bonds": 0}, "structure_from_the_learned_potentials": {"cell_angstrom": [10.5, 10.5, 31.0], "elements": "O O Si O Si O O O O O Si Si O O O O O O O Si O O Si O O O O O Si O O O O Si O Si O Si O O Si O O O Si O O O Si O Si Si Si Si Si O O O O O O O O O Si Si Si Si O Si O Si Hf O O O Hf Hf O O O O O O Hf Hf O O O O O O O O O O O O O O O Hf Hf O O Hf Hf O O Hf Hf O O O Hf O O Hf Hf Hf O Hf O O O O O Hf O O Hf Hf O Hf O O O O Hf Hf O O Hf Hf Pr O Pr Pr O O O O Pr O Pr Pr O O O O Pr O O O O Pr Pr O Pr Pr O O Pr O", "tags": "000100110111100000111011001101010000010101100100101111111100111110000000112212212121222121111221222222112111122221221122112121122211211112121112111111111111111111111111111111", "positions_angstrom": [[3.497, 2.172, 6.277], [4.709, 10.22, 8.604], [0.591, 2.062, 8.639], [7.411, 2.557, 9.358], [2.102, 1.363, 6.287], [1.678, 7.81, 5.179], [0.97, 1.961, 10.202], [2.007, 1.956, 12.632], [9.574, 1.588, 8.295], [8.446, 0.461, 10.551], [6.047, 3.415, 9.227], [0.734, 6.177, 16.782], [9.649, 6.809, 12.818], [1.025, 2.388, 5.621], [9.637, 4.157, 6.37], [4.038, 8.484, 5.831], [7.383, 0.137, 8.246], [5.687, 0.768, 6.437], [10.316, 4.813, 16.441], [3.087, 5.97, 12.257], [10.203, 6.207, 10.319], [10.448, 8.305, 8.912], [4.576, 10.339, 10.216], [5.48, 3.845, 10.652], [1.365, 6.654, 7.559], [8.922, 6.267, 7.99], [8.214, 7.884, 10.08], [2.31, 7.977, 9.837], [2.509, 8.99, 5.937], [1.517, 5.811, 12.099], [2.26, 10.498, 5.412], [3.185, 0.468, 10.71], [4.19, 7.248, 8.207], [8.236, 1.189, 9.114], [9.948, 6.637, 5.644], [6.011, 10.142, 7.578], [7.526, 5.428, 5.95], [3.876, 7.551, 9.814], [5.747, 3.474, 6.351], [4.662, 8.741, 10.628], [4.978, 2.168, 6.891], [6.227, 5.684, 12.5], [0.726, 10.399, 11.767], [4.911, 2.234, 8.534], [9.001, 5.64, 6.498], [3.331, 7.038, 13.492], [5.216, 6.1, 6.312], [1.629, 1.094, 7.835], [1.772, 1.04, 11.328], [0.963, 3.523, 7.998], [8.702, 4.569, 16.168], [9.328, 7.108, 9.273], [5.451, 4.319, 12.228], [3.352, 6.898, 15.202], [10.394, 5.699, 11.863], [3.884, 6.334, 10.867], [7.703, 5.795, 16.469], [4.694, 6.149, 15.603], [6.573, 4.87, 8.404], [2.074, 9.091, 7.489], [5.747, 3.12, 13.234], [5.786, 0.569, 11.032], [9.896, 4.225, 12.087], [10.413, 7.51, 16.589], [7.265, 0.444, 11.752], [6.244, 4.941, 6.797], [4.938, 7.596, 6.839], [1.471, 7.997, 8.485], [6.199, 8.6, 7.111], [1.042, 6.544, 5.96], [1.518, 5.007, 5.677], [0.704, 3.779, 6.396], [9.992, 8.764, 21.751], [6.603, 2.235, 19.937], [6.441, 6.346, 24.006], [9.941, 3.824, 23.816], [6.444, 3.508, 21.676], [8.19, 5.231, 24.298], [8.186, 9.11, 25.752], [9.905, 10.079, 20.253], [6.441, 3.822, 23.814], [8.195, 4.936, 22.163], [2.94, 6.346, 24.008], [2.862, 4.709, 20.185], [4.69, 5.232, 24.298], [1.189, 10.484, 24.284], [8.194, 6.671, 25.818], [8.168, 2.424, 21.903], [9.94, 1.103, 23.998], [2.934, 10.434, 20.182], [8.232, 10.236, 22.167], [1.703, 2.291, 18.89], [4.554, 2.37, 21.425], [4.688, 9.111, 25.756], [4.69, 6.671, 25.821], [1.153, 4.938, 22.123], [6.437, 9.074, 23.802], [4.688, 3.857, 25.767], [9.94, 6.349, 23.996], [4.688, 1.416, 25.813], [9.94, 9.077, 23.8], [6.441, 7.821, 25.389], [4.499, 6.019, 20.366], [4.364, 2.085, 18.474], [2.94, 9.072, 23.802], [8.27, 6.226, 20.408], [9.91, 3.537, 21.646], [8.462, 0.555, 18.265], [0.852, 10.399, 18.087], [1.189, 5.232, 24.297], [9.94, 7.819, 25.383], [1.191, 3.858, 25.769], [1.19, 1.415, 25.815], [4.648, 4.89, 22.149], [2.94, 7.82, 25.389], [2.939, 1.098, 23.997], [2.908, 7.365, 20.183], [4.877, 0.759, 19.861], [9.94, 2.565, 25.396], [6.44, 2.564, 25.394], [1.264, 2.361, 21.69], [1.07, 0.89, 20.188], [8.189, 3.857, 25.77], [9.846, 2.173, 20.019], [2.938, 3.822, 23.813], [7.484, 7.356, 18.943], [5.069, 7.639, 21.394], [4.688, 10.482, 24.282], [1.185, 6.67, 25.818], [6.44, 1.099, 24.0], [8.217, 0.958, 20.318], [2.925, 3.481, 21.789], [8.19, 1.415, 25.817], [2.943, 8.92, 21.618], [1.219, 10.163, 22.093], [2.198, 2.207, 16.13], [1.205, 7.656, 21.918], [1.188, 9.11, 25.755], [1.173, 6.185, 20.406], [8.19, 10.485, 24.283], [7.805, 1.577, 12.727], [4.697, 10.116, 22.113], [6.494, 8.971, 21.763], [2.94, 2.564, 25.392], [7.591, 6.411, 14.099], [8.254, 3.293, 17.069], [10.054, 2.337, 13.231], [9.557, 8.858, 11.626], [5.274, 3.103, 16.074], [3.813, 4.564, 12.618], [1.338, 5.868, 18.262], [2.036, 6.05, 15.736], [6.178, 3.738, 18.046], [6.488, 4.996, 20.256], [2.993, 0.091, 17.129], [5.726, 7.664, 17.283], [6.584, 8.302, 15.169], [4.734, 5.704, 18.406], [10.034, 7.445, 20.031], [6.585, 10.133, 20.16], [3.641, 2.621, 14.31], [4.755, 9.833, 18.267], [4.851, 0.605, 14.569], [9.87, 4.93, 20.168], [8.141, 7.683, 21.786], [7.004, 1.988, 14.975], [9.404, 8.901, 18.142], [3.482, 8.458, 15.677], [10.217, 1.894, 17.318], [5.117, 9.116, 13.726], [8.479, 4.148, 14.615], [7.348, 9.509, 12.492], [2.851, 3.838, 17.773], [9.408, 1.459, 15.176]]}, "structure_after_r2SCAN": {"cell_angstrom": [10.5, 10.5, 31.0], "elements": "O O Si O Si O O O O O Si Si O O O O O O O Si O O Si O O O O O Si O O O O Si O Si O Si O O Si O O O Si O O O Si O Si Si Si Si Si O O O O O O O O O Si Si Si Si O Si O Si Hf O O O Hf Hf O O O O O O Hf Hf O O O O O O O O O O O O O O O Hf Hf O O Hf Hf O O Hf Hf O O O Hf O O Hf Hf Hf O Hf O O O O O Hf O O Hf Hf O Hf O O O O Hf Hf O O Hf Hf Pr O Pr Pr O O O O Pr O Pr Pr O O O O Pr O O O O Pr Pr O Pr Pr O O Pr O", "tags": "000100110111100000111011001101010000010101100100101111111100111110000000112212212121222121111221222222112111122221221122112121122211211112121112111111111111111111111111111111", "positions_angstrom": [[3.497, 2.172, 6.277], [4.709, 10.22, 8.604], [0.591, 2.062, 8.639], [7.433, 2.558, 9.35], [2.102, 1.363, 6.287], [1.678, 7.81, 5.179], [0.984, 1.963, 10.197], [2.046, 1.917, 12.569], [9.574, 1.588, 8.295], [8.469, 0.379, 10.496], [6.062, 3.405, 9.218], [1.159, 5.486, 16.57], [9.859, 6.779, 12.771], [1.025, 2.388, 5.621], [9.637, 4.157, 6.37], [4.038, 8.484, 5.831], [7.383, 0.137, 8.246], [5.687, 0.768, 6.437], [10.693, 4.17, 16.189], [3.125, 5.696, 12.146], [10.296, 6.098, 10.24], [10.448, 8.305, 8.912], [4.584, 10.257, 10.215], [5.557, 3.791, 10.668], [1.365, 6.654, 7.559], [8.922, 6.267, 7.99], [8.268, 7.774, 10.156], [2.318, 7.95, 9.836], [2.509, 8.99, 5.937], [1.564, 5.442, 11.998], [2.26, 10.498, 5.412], [3.184, 0.385, 10.683], [4.19, 7.248, 8.207], [8.236, 1.189, 9.114], [9.948, 6.637, 5.644], [6.011, 10.142, 7.578], [7.526, 5.428, 5.95], [3.868, 7.472, 9.811], [5.747, 3.474, 6.351], [4.684, 8.652, 10.626], [4.978, 2.168, 6.891], [6.229, 5.7, 12.45], [0.696, 10.41, 11.738], [4.911, 2.234, 8.534], [9.001, 5.64, 6.498], [3.402, 6.776, 13.353], [5.216, 6.1, 6.312], [1.629, 1.094, 7.835], [1.788, 0.992, 11.278], [0.963, 3.523, 7.998], [9.054, 3.986, 16.108], [9.375, 7.066, 9.289], [5.544, 4.263, 12.242], [3.623, 6.461, 15.012], [10.451, 5.601, 11.787], [3.861, 6.178, 10.762], [8.113, 5.259, 16.364], [5.051, 5.806, 15.232], [6.573, 4.87, 8.404], [2.074, 9.091, 7.489], [5.992, 3.134, 13.276], [5.802, 0.524, 10.978], [9.664, 4.278, 12.165], [10.864, 6.834, 16.408], [7.278, 0.37, 11.672], [6.244, 4.941, 6.797], [4.938, 7.596, 6.839], [1.471, 7.997, 8.485], [6.199, 8.6, 7.111], [1.042, 6.544, 5.96], [1.518, 5.007, 5.677], [0.704, 3.779, 6.396], [10.463, 7.905, 21.468], [7.043, 1.383, 19.706], [6.911, 5.436, 23.717], [10.411, 2.913, 23.527], [6.906, 2.641, 21.418], [8.66, 4.321, 24.009], [8.656, 8.2, 25.463], [10.333, 9.242, 19.986], [6.91, 2.912, 23.525], [8.656, 4.059, 21.876], [3.41, 5.436, 23.719], [3.33, 3.867, 19.895], [5.16, 4.322, 24.009], [1.659, 9.574, 23.995], [8.663, 5.761, 25.529], [8.644, 1.558, 21.64], [10.409, 0.193, 23.709], [3.383, 9.591, 19.862], [8.694, 9.353, 21.896], [2.153, 1.432, 18.555], [5.018, 1.513, 21.191], [5.158, 8.201, 25.467], [5.16, 5.76, 25.532], [1.624, 4.06, 21.841], [6.907, 8.164, 23.514], [5.158, 2.947, 25.478], [10.41, 5.439, 23.707], [5.158, 0.505, 25.524], [10.41, 8.167, 23.512], [6.911, 6.911, 25.1], [4.95, 5.186, 20.102], [4.795, 1.26, 18.263], [3.41, 8.162, 23.513], [8.723, 5.387, 20.162], [10.39, 2.674, 21.35], [8.859, -0.216, 17.989], [1.211, 9.627, 17.821], [1.659, 4.321, 24.008], [10.41, 6.909, 25.094], [1.661, 2.948, 25.48], [1.659, 0.505, 25.526], [5.106, 4.026, 21.869], [3.41, 6.91, 25.1], [3.409, 0.188, 23.708], [3.368, 6.532, 19.9], [5.356, -0.122, 19.6], [10.41, 1.655, 25.107], [6.909, 1.654, 25.105], [1.732, 1.497, 21.375], [1.512, 0.042, 19.848], [8.658, 2.947, 25.482], [10.295, 1.339, 19.722], [3.408, 2.912, 23.524], [7.842, 6.624, 18.843], [5.499, 6.776, 21.173], [5.158, 9.572, 23.993], [1.655, 5.76, 25.529], [6.909, 0.188, 23.711], [8.671, 0.12, 20.071], [3.389, 2.614, 21.494], [8.659, 0.505, 25.528], [3.406, 8.069, 21.322], [1.681, 9.283, 21.796], [2.536, 1.545, 15.836], [1.665, 6.781, 21.639], [1.658, 8.2, 25.466], [1.631, 5.338, 20.134], [8.659, 9.575, 23.994], [7.887, 1.505, 12.602], [5.167, 9.249, 21.804], [6.976, 8.069, 21.463], [3.41, 1.654, 25.103], [7.961, 5.728, 13.917], [8.659, 2.716, 17.04], [10.151, 2.187, 13.099], [9.554, 8.816, 11.717], [5.373, 2.606, 15.977], [3.89, 4.328, 12.55], [1.794, 5.074, 18.005], [2.439, 5.424, 15.51], [6.55, 2.924, 17.936], [6.935, 4.153, 20.006], [3.378, -0.502, 16.972], [6.148, 6.958, 17.064], [7.111, 7.702, 14.98], [5.199, 4.913, 18.136], [10.475, 6.604, 19.751], [7.078, 9.276, 19.9], [3.933, 2.071, 14.055], [5.261, 9.051, 18.0], [5.236, 0.136, 14.216], [10.339, 4.09, 19.898], [8.626, 6.793, 21.576], [7.206, 1.515, 14.817], [9.765, 8.108, 17.935], [3.733, 7.982, 15.589], [10.552, 1.137, 17.056], [5.513, 8.436, 13.611], [8.714, 3.541, 14.579], [7.391, 9.446, 12.416], [3.312, 3.087, 17.474], [9.592, 0.951, 14.924]]}, "notes_on_the_results": {"known_limit": "Where our DFT code holds a lanthanide's 4f shell in the core, it uses pslibrary's PAW files with an added f projector. That projector was set by agreement with VASP, so a repeat in VASP isn't wholly independent. "}, "run_times": ["melt and quench of 2 cells with the learned potential PET-MAD, 64 runs (174 atoms): 2,315 to 6,805 s each on 4 vCPUs (AMD EPYC, Intel Xeon).", "r²SCAN relaxation in our DFT code, 128 runs (174 atoms): 188 to 1,014 s each on 16 vCPUs (AMD EPYC, Intel Xeon).", "HSE06 single point in our DFT code, 4 runs (174 atoms): 614 to 946 s each on 16 vCPUs (AMD EPYC, Intel Xeon)."]}